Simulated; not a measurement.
{"formula": "Hf4SiC2P", "space_group": "P-6m2", "property": "optical response and colour of a metal", "method": {"name": "r²SCAN", "program": "dft", "known_error": "In our tests on 21 metals, its reflectance near 633 nm missed the measured one by 4 percentage points in the median, but by 19 to 28 in copper, TiN and AuAl₂, and in an earlier test by 38 in VN."}, "notes": ["The spectrum is that of independent particles, without local fields or spin–orbit coupling. The free electrons' damping isn't calculated, but taken as 0.1 eV. The transitions between bands are smeared by 0.1 eV, and their lifetimes, which would smooth peaks and dips, are left out.", "A reflectance is a flat surface's at normal incidence, and the colour is that of its mirror reflection in daylight. They and ε are means over polarisations. The film is free-standing and has that mean ε, and the sunlight is AM1.5G. The sphere is far smaller than the wavelength, and a value for a range is a mean over photon energy. The dip is the lowest clear local minimum from 390 to 750 nm, and its place is only rough.", "The lowest plasmon is taken as the first energy at which ε₁ rises through zero with an ε₂ under 2, or under 5 if that zero is sharp. The strongest peak of energy loss can lie far higher. Over 8 eV ε₁ often grazes zero, so the plasmon can be many eV wide, and another zero could have counted. Its energy hasn't been tested against measurement."], "structure": {"cell": {"a": 3.354, "c": 12.594}, "sites": [["Hf", "2g", 0, 0, 0.3605], ["Hf", "2h", "1/3", "2/3", 0.1607], ["Si", "1a", 0, 0, 0], ["C", "2i", "2/3", "1/3", 0.2596], ["P", "1d", "1/3", "2/3", 0.5]], "relaxed_in": "r²SCAN", "starting_structure": "a calculated one from the Open Quantum Materials Database"}, "values": {"unscreened_plasma_energy_of_free_electrons_eV": 3.38, "least_unscreened_plasma_energy_over_polarisations_eV": 1.98, "polarisation_of_plasmon_and_onset": "across c", "lowest_plasmon_eV": 20.19, "interband_onset_eV": null, "reflectance_percent": {"450 nm": 47, "550 nm": 52, "633 nm": 58, "650 nm": 59}, "permittivity_at_633_nm": {"ε1": -3.5, "ε2": 23}, "dip_in_reflectance": {"wavelength_nm": 400, "reflectance_percent": 41}, "interband_ε2": {"0.5 eV": 33, "0.75 eV": 27, "1 eV": 25, "1.25 eV": 24, "1.5 eV": 24, "2 eV": 21, "3 eV": 12, "5 eV": 8.3}, "plasmonic_quality_−ε1/ε2_at_633_nm": 0.15, "colour_CIELAB": {"L*": 78, "a*": 4, "b*": 6, "C*": 8}, "sunlight_absorbed_by_an_opaque_piece_percent": 47, "daylight_through_a_10_nm_film_percent": 28, "width_of_hyperbolic_range_eV": 0.06, "absorption_of_a_small_sphere_in_water_um2_per_um3": {"400 to 700 nm": 15, "700 to 1350 nm": 4.2}, "mean_interband_ε2_from_800_to_2500_nm": 26}, "ground_state": {"method": "r²SCAN", "program": "dft", "energy_above_hull_meV_per_atom": 81, "magnetic_order": "none"}, "notes_on_the_results": {"notes": ["The free electrons' plasma energy is 3.38 eV (3.9 across c and 2.0 along c). The plasmon is given for light polarised across c, where the crystal conducts best. That polarisation's ε₁ first rises through zero at 0.69 eV, but with an ε₂ of 21 that is too damped to count as a plasmon. The lowest zero that is sharp, or has little loss, is the plasmon at 20.19 eV.", "Up to 8 eV, the mean ε₂ of the transitions between bands has local peaks of 34 at 0.6 eV and 35 at 1.8 eV. For light polarised across c, the ε₂ of the transitions between bands is already over 1 at 0.3 eV, the lowest energy that is looked at, so no onset is given. A clear window, in which it stays under 1 just above the plasmon, is looked for only where the plasmon lies under 5 eV.", "At 633 nm, by axis, ε is −9.3 + 27i across c and 8.1 + 15i along c. Depending on the polarisation, it reflects 65% across c and 44% along c, a contrast of 21 points.", "The absorption of a small sphere of it in water has no strong, clear peak between 0.5 and 5 eV, but rises to 50 μm² per μm³ by 5 eV. The sphere's plasmon needs ε₁ near −3.5 and a small ε₂.", "From 0.35 eV to 0.41 eV the crystal is hyperbolic: ε₁ is negative for one polarisation and positive for another, and in both larger in size than ε₂. The loss matters least at 0.39 eV, where ε is −48 + 41i across c and 44 + 38i along c. Its lower end is set by the positive ε₁, and just beyond it ε is 32 + 33i along c. Its upper end is set by the negative ε₁, and just beyond it ε is −37 + 38i across c."]}, "run_times": {"this_property": ["r²SCAN single point with independent-particle optics (8 atoms, 676 k-points, 119 bands, k·p interpolation between the k-points): 88 s on 4 vCPUs (AMD EPYC)."]}}